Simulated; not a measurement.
{"formula": "TiO2", "space_group": "P4_2/mnm", "property": "the electronic and static permittivities, Born charges and optical vibrations at Γ", "method": {"name": "the dielectric response, starting from the crystal as relaxed in BLYP", "program": "our DFT code", "run_in": "BLYP", "as_run": ["Our DFT code calculated the response to a field and the vibrations at Γ by perturbation theory in BLYP, for the relaxed crystal."], "by_quantity": ["birefringence: BLYP, of the electrons alone, at long wavelengths; in size", "refractive index: BLYP, of the electrons alone, at long wavelengths"], "in_general": "Perturbation theory gives the electronic permittivity and, except in most magnets, the Born charges. Where it can't take the ground state's functional, another stands in. Harmonic vibrations give the ions' part. Against measurements, r²SCAN's electronic permittivity was typically 5% off (HSE06's 2%), at worst 31% high or 66% low, and the top frequency 3%. Across 120 crystals, r²SCAN's static permittivity was typically 4% off below 20, and 21% above. Our DFT code gives the electrons' response and force constants. A repeat uses VASP. Our own scripts take slopes where runs give only forces or Berry phases, impose symmetry and sum rules, find the modes, and apply Gonze and Lee's formulas."}, "notes": ["Our DFT code calculated the response to a field and the vibrations at Γ by perturbation theory in BLYP, for the relaxed crystal."], "caution": "Some of these results are doubtful; see the notes after them.", "structure": {"cell": {"a": 4.685, "c": 2.985}, "sites": [["Ti", "2a", 0, 0, 0], ["O", "4f", 0.3056, 0.3056, 0]], "relaxed_in": "BLYP", "starting_structure": "a measured one from the Crystallography Open Database"}, "values": {"electronic_permittivity": 7.88, "static_permittivity": null, "refractive_index": 2.808, "birefringence": 0.301, "lowest_optical_vibration_at_Γ_in_cm⁻¹": -142, "highest_vibration_at_Γ_without_the_longitudinal_shift_in_cm⁻¹": 753, "highest_vibration_at_Γ_with_the_longitudinal_shift_in_cm⁻¹": 753}, "notes_on_the_results": {"notes": ["Electronic permittivity ε∞, with the ions held: 7.31 in the plane of a and b and 9.03 along c, with a mean of 7.88. Well below the gap and above the vibrations, the mean gives a refractive index of 2.808, and the birefringence is 0.301, with the higher index for a field along c.", "Born charges in e, as means over directions: Ti +6.72 (principal values +5.17, +7.20 and +7.81), O −3.36 (principal values −4.84, −3.90 and −1.34).", "The static permittivity is too unsure to count as a result. A vibration at Γ is imaginary, at 142i cm⁻¹, so in BLYP the crystal would distort, unless zero-point motion or heat holds it. The ions' response holds only at a minimum. Moving the atoms along the vibration at 142i cm⁻¹ would lower the space group to P4_2nm. From the electrons and the real vibrations alone, the static permittivity would be 9.34 in the plane of a and b and 9.03 along c, with a mean of 9.24.", "Optical vibrations at Γ, without the longitudinal shift, in cm⁻¹: 142i*, 111i* (×2), 79i, 160, 347, 351* (×2), 416 (×2), 421, 464* (×2), 552, 753. Those marked * are infrared-active. The lowest one's kinetic energy is 60% O and 40% Ti, and the highest one's 100% O. With the field that a long polar wave brings, the polar vibrations reach 723 cm⁻¹ at most, so the highest frequency is still the 753 of one that isn't polar."], "on_the_method": {"caveats": ["The static permittivity is too unsure to count as a result. A vibration at Γ is imaginary, at 142i cm⁻¹, so in BLYP the crystal would distort, unless zero-point motion or heat holds it."]}}, "run_times": {"this_calculation": ["Our DFT code, BLYP DFPT Γ-point phonons, permittivity and Born charges with their ground state (6 atoms, 216 k-points, 288-point k-mesh for the field's response in a reduced basis): 69 s on 4 vCPUs (Intel Xeon)."]}}